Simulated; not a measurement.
{"formula": "Sr4Nb2O9", "space_group": "P-1", "property": "band gap under pressure", "method": {"name": "r²SCAN, from cells of slightly less and more volume with the shape and atoms relaxed, at 0 K", "program": "dft", "known_error": "In our tests of r²SCAN on nine mostly stiff crystals without moments, the gap's dE/d ln V was on average 1.0 eV from the measured one and its dE/dP 7 meV per GPa, though a soft crystal's error per GPa can be many times that."}, "notes": ["The remaining notes are on the crystal's structure and ground state.", "The gap in r²SCAN is typically 20 to 30% too narrow, by our tests."], "caution": "Some of these results are doubtful; see the notes after them.", "structure": {"cell": {"a": 5.787, "b": 5.803, "c": 14.895, "alpha": 89.99, "beta": 88.73, "gamma": 60.2}, "sites": [["Sr", "2i", -0.0037, 0.0138, 0.236], ["Sr", "2i", 0.3173, 0.3407, 0.0782], ["Sr", "2i", 0.3346, 0.3187, 0.5717], ["Sr", "2i", 0.3422, 0.3409, 0.3345], ["Nb", "1a", 0, 0, 0], ["Nb", "1b", 0, 0, 0.5], ["Nb", "2i", 0.3501, 0.3228, 0.8354], ["O", "2i", 0.1049, 0.4698, 0.7443], ["O", "2i", 0.1167, 0.1923, 0.9124], ["O", "2i", 0.1322, 0.6834, 0.9153], ["O", "2i", 0.2046, 0.9279, 0.6169], ["O", "2i", 0.2343, 0.1197, 0.4436], ["O", "2i", 0.2493, 0.6413, 0.453], ["O", "2i", 0.3585, 0.8337, 0.0513], ["O", "2i", 0.4155, 0.5624, 0.2057], ["O", "2i", 0.4437, 0.0242, 0.2092]], "relaxed_in": "r²SCAN", "starting_structure": "a calculated one from the Alexandria database"}, "values": {"gap_slope_with_pressure_meV_per_GPa": -20.4, "gap_slope_with_log_volume_eV": 2.37, "least_direct_gap_slope_with_log_volume_eV": null, "hydrostatic_bulk_modulus_GPa": 116}, "ground_state": {"method": "r²SCAN", "program": "dft", "energy_above_hull_meV_per_atom": 29, "band_gap_eV": 2.13, "magnetic_order": "none"}, "notes_on_the_results": {"notes": ["With 2% less and more volume (steps of 0.02 in ln V), and the shape and atoms relaxed, the pressure changes by +2.43 and −2.20 GPa, which is a bulk modulus of 116 GPa. Each 1% of volume changes a by 0.39%, b by 0.30% and c by 0.33%, and the angles too.", "The r²SCAN gap changes by −44 meV when squeezed and by +51 meV when stretched, so dE/d ln V is 2.37 eV and dE/dP is −20.4 meV per GPa.", "The least direct gap changes by −34 meV when squeezed and by +19 meV when stretched. Those make no single slope. The squeezed side alone gives a dE/d ln V of 1.70 eV and the stretched side 0.97, and neither counts as a result.", "The remaining notes are on the crystal's structure and ground state.", "The crystal lies 29 meV per atom above another structure of this formula, one from the Materials Project in space group P6_3/m."]}, "run_times": {"this_property": ["r²SCAN relaxation in a fixed cell, 9 runs (30 atoms, 112 k-points): from 52 s (4 steps) to 2.7 min (8 steps) on 16 vCPUs (Intel Xeon), summing to 16 min.", "r²SCAN single point with band energies, 3 runs (30 atoms, 24 k-points, bands at 52 k-points): 9 to 21 s each on 16 vCPUs, summing to 47 s.", "Together these used 4.6 vCPU-hours."]}}